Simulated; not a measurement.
{"series": "Exchange of F in AlF3 with a co-reactant, in the gas", "what_changes": "the co-reactant", "about": "These values are gathered from the members' own records, and the series may have further members that aren't given here. A pair of members is compared in the methods that have both. The methods disagree on it if two put it in opposite orders, each by more than any stated margin, and it's otherwise too close to tell if one is within that margin. Signs are counted likewise. A percentage is null where the mean size is within the margin. Agreement between methods doesn't show that they're right.", "quantities": [{"quantity": "the reaction's enthalpy at 298 K, in kJ/mol", "methods_and_checks": ["Single points, in Gaussian bases, on PBE0-D3(BJ) structures, with shared vibrational and spin–orbit terms. CCSD(T) is in a triple-zeta basis, with MP2's correction to quadruple zeta. A member may never have been made. The check that follows covers only the members that are marked as within it. On 30 measured exchange enthalpies (nearly all the mean, per ligand, of replacing all of a centre's halides, methyls or hydrides with HF or water), ωB97M-V is off by a mean of 5 kJ/mol (11%), and passes the marks that were set beforehand."], "members": [{"member": "NH3, which leaves NH2 on the centre and gives H–F", "ωB97M-V": 72.2, "PBE0-D3(BJ)": 69.5, "r²SCAN-D4": 76.0, "ωB97M(2)": 73.0, "CCSD(T)": 76.3}, {"member": "H2O, which leaves OH on the centre and gives H–F", "ωB97M-V": 37.8, "PBE0-D3(BJ)": 36.8, "r²SCAN-D4": 39.1, "ωB97M(2)": 38.1, "CCSD(T)": 40.0}, {"member": "H2S, which leaves SH on the centre and gives H–F", "ωB97M-V": 63.5, "PBE0-D3(BJ)": 54.4, "r²SCAN-D4": 63.8, "ωB97M(2)": 63.2, "CCSD(T)": 67.6}], "agreement": {"margin": 4.0, "all methods": {"on_each_member's_sign": {"agree": 3, "disagree": 0}, "on_each_pair's_order": {"agree": 3, "disagree": 0}}, "PBE0-D3(BJ) against ωB97M-V": {"on_each_member's_sign": {"agree": 3, "disagree": 0}, "on_each_pair's_order": {"agree": 3, "disagree": 0}, "mean_difference": -4.27, "mean_absolute_difference_as_percent_of_the_mean_size": 7.4, "mean_absolute_difference_in_changes_between_members_as_percent_of_their_mean_size": 23.5}, "r²SCAN-D4 against ωB97M-V": {"on_each_member's_sign": {"agree": 3, "disagree": 0}, "on_each_pair's_order": {"agree": 3, "disagree": 0}, "mean_difference": 1.8, "mean_absolute_difference_as_percent_of_the_mean_size": 3.1, "mean_absolute_difference_in_changes_between_members_as_percent_of_their_mean_size": 10.2}, "ωB97M(2) against ωB97M-V": {"on_each_member's_sign": {"agree": 3, "disagree": 0}, "on_each_pair's_order": {"agree": 3, "disagree": 0}, "mean_difference": 0.267, "mean_absolute_difference_as_percent_of_the_mean_size": 0.8, "mean_absolute_difference_in_changes_between_members_as_percent_of_their_mean_size": 3.2}, "CCSD(T) against ωB97M-V": {"on_each_member's_sign": {"agree": 3, "disagree": 0}, "on_each_pair's_order": {"agree": 3, "disagree": 0}, "mean_difference": 3.47, "mean_absolute_difference_as_percent_of_the_mean_size": 6.0, "mean_absolute_difference_in_changes_between_members_as_percent_of_their_mean_size": 5.5}}}, {"quantity": "the saddle point's enthalpy over the separate reactants at 298 K, in kJ/mol", "methods_and_checks": ["Single points, in Gaussian bases, on PBE0-D3(BJ) structures, with shared vibrational and spin–orbit terms. CCSD(T) is in a triple-zeta basis, with MP2's correction to quadruple zeta. A member may never have been made. The check that follows covers only the members that are marked as within it. A check on 9 measured activation energies (of β-hydride elimination from alkyls of B, Al and Ga, and of the decay of SiH4, Si2H6 and GeH4) missed its marks, as only 5 gave a saddle in PBE0. With ωB97M-V added for such saddles, 9 of the same cases give one, and ωB97M-V is off by a mean of 10 kJ/mol (6.3%), and most on Si2H6, whose saddle lies under its products. Its changes between like molecules are 83% off, and too few are clear for a verdict. Any complex of the two reactants isn't calculated here. Where a Lewis acid meets a base such as NH3 or H2O, the barrier from their complex can be higher by 100 kJ/mol or more."], "members": [{"member": "H2O, which leaves OH on the centre and gives H–F", "note": "In enthalpy the saddle lies below the separate products, so parting those takes more than this barrier.", "ωB97M-V": 12.4, "PBE0-D3(BJ)": 9.1, "r²SCAN-D4": 10.4, "ωB97M(2)": 13.4, "CCSD(T)": 15.8}, {"member": "H2S, which leaves SH on the centre and gives H–F", "note": "In enthalpy the saddle lies below the separate products, so parting those takes more than this barrier.", "ωB97M-V": 0.4, "PBE0-D3(BJ)": -13.9, "r²SCAN-D4": -15.4, "ωB97M(2)": 5.1, "CCSD(T)": 9.3}], "agreement": {"margin": 4.0, "all methods": {"on_each_member's_sign": {"agree": 1, "disagree": 1}, "on_each_pair's_order": {"agree": 1, "disagree": 0}}, "PBE0-D3(BJ) against ωB97M-V": {"on_each_member's_sign": {"agree": 1, "disagree": 0, "too_close_to_tell": 1}, "on_each_pair's_order": {"agree": 1, "disagree": 0}, "mean_difference": -8.8, "mean_absolute_difference_as_percent_of_the_mean_size": 137.5, "mean_absolute_difference_in_changes_between_members_as_percent_of_their_mean_size": 91.7}, "r²SCAN-D4 against ωB97M-V": {"on_each_member's_sign": {"agree": 1, "disagree": 0, "too_close_to_tell": 1}, "on_each_pair's_order": {"agree": 1, "disagree": 0}, "mean_difference": -8.9, "mean_absolute_difference_as_percent_of_the_mean_size": 139.1, "mean_absolute_difference_in_changes_between_members_as_percent_of_their_mean_size": 115.0}, "ωB97M(2) against ωB97M-V": {"on_each_member's_sign": {"agree": 1, "disagree": 0, "too_close_to_tell": 1}, "on_each_pair's_order": {"agree": 1, "disagree": 0}, "mean_difference": 2.85, "mean_absolute_difference_as_percent_of_the_mean_size": 44.5, "mean_absolute_difference_in_changes_between_members_as_percent_of_their_mean_size": 30.8}, "CCSD(T) against ωB97M-V": {"on_each_member's_sign": {"agree": 1, "disagree": 0, "too_close_to_tell": 1}, "on_each_pair's_order": {"agree": 1, "disagree": 0}, "mean_difference": 6.15, "mean_absolute_difference_as_percent_of_the_mean_size": 96.1, "mean_absolute_difference_in_changes_between_members_as_percent_of_their_mean_size": 45.8}}}]}